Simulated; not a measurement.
{"formula": "W5B21", "space_group": "P6_3/m", "property": "a first look at the mean thermal expansion and, from orthorhombic up, each axis's", "method": {"name": "quasi-harmonic phonons in a learned potential, starting from the crystal as relaxed in r²SCAN", "program": "the learned potential PET-OMat", "settings": {"potential": "PET-OMat"}, "in_general": "The potential, not DFT, relaxes the crystal, whose phonons are calculated with it pulled and pushed. Grüneisen's relation gives the expansion, at the volume of 0 K. A potential's phonons can change erratically with strain. Which axis expands most is often wrong. The potential gives the forces and stresses. Our own scripts relax the crystal and take its compliance and force constants by finite differences, phonopy interpolates those, and the scripts sum over the modes.", "caveats": ["The compound usually called WB₄ is really about WB₄.₂, with triangles of B in place of a third of the W on one site, at random. This is an ordered model of it. Stoichiometric WB₄, made under high pressure, is calculated apart."]}, "caution": "Some of these results are doubtful; see the notes after them.", "structure": {"cell": {"a": 8.969, "c": 6.346}, "sites": [["W", "2a", 0, 0, 0.25], ["W", "2c", "1/3", "2/3", 0.25], ["W", "6h", -0.0017, 0.3354, 0.25], ["B", "6h", 0.5478, 0.3364, 0.25], ["B", "12i", 0.1106, 0.2225, 0.0019], ["B", "12i", 0.1109, 0.5539, -0.0051], ["B", "12i", 0.2197, 0.4438, -0.0039]], "relaxed_in": "r²SCAN", "starting_structure": "a guess, made by ordering the partly filled sites of the structure that Lech et al. measured in 2015"}, "values": {"mean_linear_thermal_expansion_at_300_K_by_a_learned_potential_in_10⁻⁶/K": null, "mean_linear_thermal_expansion_from_300_to_1000_K_by_a_learned_potential_in_10⁻⁶/K": null, "mean_Grüneisen_parameter_at_300_K_by_a_learned_potential": null, "thermal_pressure_coefficient_at_300_K_by_a_learned_potential_in_MPa/K": null, "Reuss_bulk_modulus_at_300_K_by_a_learned_potential_in_GPa": null, "heat_capacity_at_constant_pressure_at_300_K_by_a_learned_potential_in_J/(K·mol_of_atoms)": null, "thermal_expansion_along_a_at_300_K_by_a_learned_potential_in_10⁻⁶/K": null, "thermal_expansion_along_b_at_300_K_by_a_learned_potential_in_10⁻⁶/K": null, "thermal_expansion_along_c_at_300_K_by_a_learned_potential_in_10⁻⁶/K": null}, "notes_on_the_results": {"notes": ["Thermal expansion, quasi-harmonic to first order, in the learned potential PET-OMat, which learned PBE: not settled, since on a structure that the potential relaxed and DFT didn't, the crystal's phonons, averaged over its pulls and pushes, have an imaginary mode of 52i cm⁻¹ at q = (0.31, 0.31, 0.05), which has 98% of its kinetic energy on W. It may be unstable, or turn so under a slight strain, but a potential can also invent such a mode. Here q is in the reciprocal axes of the conventional cell."]}, "run_times": {"this_calculation": ["The learned potential PET-OMat, relaxation (52 atoms): 13 s on 4 vCPUs (AMD EPYC).", "The learned potential PET-OMat, relaxation, and quasi-harmonic phonons in supercells (52-atom unit cell): 9.7 min on 16 vCPUs (AMD EPYC).", "Together these used 2.6 vCPU-hours."]}}